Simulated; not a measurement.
{"formula": "NaOCN", "space_group": "R3m", "property": "electronic permittivity and Born charges", "method": {"name": "HSE06 perturbation theory, with the ions held, on the structure from r²SCAN", "program": "dft", "known_error": "In our tests of HSE06 on 19 crystals without moments, the electronic permittivity was typically 2% from the measured one, and at worst 35% too low."}, "notes": ["The indices and the reflectance, at normal incidence, hold well below the gap and above the vibrations, and the polarisability is by Clausius and Mossotti's relation. A single permittivity is a mean over directions, and the single index and the reflectance follow from the mean electronic permittivity. The principal indices are listed lowest first, and the birefringence is their spread.", "Tensors have x along a and y in the plane of a and b, and a Born tensor is that of the atom at its site's listed position, with a row for each direction of the field.", "The structure's stability wasn't tested in HSE06.", "The remaining notes are on the crystal's structure and ground state.", "A real form can lie above another if it is made at high pressure or temperature. DFT can also misrank two forms, as r²SCAN puts rutile above anatase, and hcp Co above bcc.", "The gap in r²SCAN is typically 20 to 30% too narrow, by our tests."], "caution": "The crystal's structure or ground state is in some doubt; see the notes after the results.", "structure": {"cell": {"a": 3.581, "c": 15.058}, "sites": [["Na", "3a", 0, 0, 0], ["C", "3a", 0, 0, 0.4961], ["O", "3a", 0, 0, 0.577], ["N", "3a", 0, 0, 0.4176]], "relaxed_in": "r²SCAN", "starting_structure": "a calculated one from the Materials Project"}, "values": {"electronic_permittivity": 2.12, "refractive_index": 1.46, "principal_refractive_indices": [1.368, 1.368, 1.616], "birefringence": 0.247, "reflectance_below_the_gap": 0.034, "electronic_polarisability_Å3_per_formula_unit": 3.61, "electronic_permittivity_tensor": [[1.87, 0, 0], [0, 1.87, 0], [0, 0, 2.61]], "born_charges_e": [{"site": "Na", "mean": 1.15, "tensor": [[1.04, 0, 0], [0, 1.04, 0], [0, 0, 1.37]]}, {"site": "C", "mean": 1.07, "tensor": [[0.22, 0, 0], [0, 0.22, 0], [0, 0, 2.77]]}, {"site": "O", "mean": -1.13, "tensor": [[-0.5, 0, 0], [0, -0.5, 0], [0, 0, -2.4]]}, {"site": "N", "mean": -1.1, "tensor": [[-0.77, 0, 0], [0, -0.77, 0], [0, 0, -1.74]]}]}, "measured": ["The measured refractive index is 1.629, for light polarised along c, by grain immersion in white light, on a powder (Swanson et al., NBS Monograph 25, Section 2, 1963).", "The measured refractive index is 1.39, for light polarised in the basal plane, by grain immersion in white light, on a powder (Swanson et al., NBS Monograph 25, Section 2, 1963).", "An index that is measured with visible or near-infrared light lies above its long-wavelength limit, and the more so the nearer the light is to the gap.", "Measured: refractive index 1.389 (F5_1 type, at 589 nm, in the basal plane).", "Measured: refractive index 1.627 (F5_1 type, at 589 nm, along c)."], "ground_state": {"method": "r²SCAN", "program": "dft", "energy_above_hull_meV_per_atom": 79, "magnetic_order": "none"}, "notes_on_the_results": {"notes": ["The remaining notes are on the crystal's structure and ground state.", "In a separate calculation of its elastic constants at 0 K, a strain lowered the structure's energy, so it came out mechanically unstable. These values are for it undistorted.", "The crystal lies 79 meV per atom above another structure of this formula, one from our own calculations in space group R-3c."]}, "run_times": {"this_property": ["HSE06 single point (4 atoms, 49 k-points): 3 s on 16 vCPUs (AMD EPYC).", "HSE06 DFPT permittivity and Born charges with their ground state (4 atoms, 49 k-points, further k-points of its own for the field's response): 10 s on 16 vCPUs (Intel Xeon).", "Together these used 3.5 vCPU-minutes."]}}